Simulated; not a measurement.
{"step": "IrCp(CO)2* → Ir(CO)2* + (Cp)*", "abbreviations": {"Cp": "cyclopentadienyl, C5H5"}, "face": "Ir(111)", "about": "Part of a network of reactions for the thermal atomic layer deposition of Ir on itself. The slab was cut from the crystal at rev-vdW-DF2's lattice (a = 3.859 Å), and is 11.1 Å thick, with its lowest 67% of atoms held. In rev-vdW-DF2's tests of this slab with Cl, CO and an adatom, a finer k-mesh than the energies' moved an energy of adsorption by up to 0.02 eV (1.0%), a wider cell (where the site was the same) by 0.05 eV (2.3%), and more held layers by 0.06 eV (2.9%), where the percentages are of those energies' mean size.", "method": "Plane-wave PAW DFT in our DFT code. rev-vdW-DF2 made the structures and vibrations, from starts that learned potentials proposed, and r²SCAN+rVV10, optB88-vdW and RPBE are single points on those structures. optB88-vdW is close kin to rev-vdW-DF2, so their agreement shows little, and RPBE has no dispersion, so it binds large fragments too weakly. A star marks what is adsorbed. Each fragment is alone in its cell on a clean face, where a film that grows is crowded and rough. Energies are electronic, with no zero-point energy unless they say so. The slab is Ir150, with its lowest 100 atoms held, in a cell of 1.61 nm² by 30 Å, with a dipole correction. Its k-mesh is 2×2 shifted for structures and 3×3 shifted for energies, which are extrapolated from a Gaussian smearing of 0.2 eV. Each energy had a search for lower electronic states. rev-vdW-DF2's also tested for a magnet, and the other methods have spin only where it found one. Wavenumbers are with the slab held still, so by the reduced mass the stretch of a bond to one of its atoms is too low, by up to about half where that atom is much the lighter. Reactants and products are each at their lowest found, and apart, from runs that aren't among those timed here. For a metal complex that any cycle doses, a whole silane, H2, O2, O3 and N2O, that is only among the forms in which it lands from the gas. Free molecules and solids were relaxed in rev-vdW-DF2 too, in cells and meshes of their own, and each method has one cutoff for them and the slab. Atoms count as bonded within 1.22 times the sum of their covalent radii plus 0.1 Å, and hollows of different stacking aren't told apart.", "search": "The learned potential PET-MAD began 32 scans, and refined the lowest, which it also tried at 24 other places. Another learned potential climbed from 32 copies of the lowest tops. DFT tried 3 of the lowest paths, and a lower one may exist. Moves between sites and conformers are taken to be faster than the step. One calculator jumped between all these structures, which is the likely cause of any warning on its trajectory's energy.", "known_errors": ["Against 15 barriers of small molecules on Ru, Rh, Ir and NiAl, derived from measurements (three are those of functionals that match molecular beams, one of them RPBE), the mean absolute error was 0.41 eV (46% of the mean size) in rev-vdW-DF2, 0.50 (55%) in r²SCAN+rVV10, 0.35 (39%) in optB88-vdW and 0.16 (18%) in RPBE. On average rev-vdW-DF2 put the 7 from the gas 0.56 eV (77%) too low, the 5 splittings on the surface 0.29 eV (31%) too low and the 3 recombinations 0.28 eV (22%) too high. In rev-vdW-DF2, 29 differences between them of over 0.2 eV (0.87 on average) were 58% off, and 86% had the right sign. So rev-vdW-DF2 missed our pass mark (0.2 eV and 25%, with differences under 50% off and 85% right in sign). RPBE met it. Trends between faces are barely tested. No measured case had a halogen, a precursor or a large ligand, or was on Mo or a silicide.", "In all 26 whole reactions that were checked against tabulated enthalpies (of metal halides, carbonyls and RuO₄), all four methods put the way from the gaseous precursor to the film too far uphill, by a mean 1.6 to 1.9 eV a molecule (47% to 57% of the mean size). Their spread doesn't show this error, and how it's shared among the steps is unknown.", "A random 162 steps were searched again on PET-MAD alone, about three times as hard and from another seed. In rev-vdW-DF2 its top was over 0.1 eV lower (about 14% of a typical barrier) in 24, and that much higher in 11. Only 10 of the lower ones were converged saddles that lead to the products, and those were at most 0.5 eV lower.", "As a test of the program alone, VASP made r²SCAN+rVV10 single points on the same structures for 1099 steps of smaller fragments without spin. Its barriers differed from our DFT code's by a mean 0.004 eV (0.6% of their mean size), and by at most 0.03."], "outcome": "The top is a saddle that was converged on DFT's forces, with a negative curvature along its mode. DFT relaxations from its two sides gave the structures before and after it. Those could stop at 0.05 eV/Å, so either may be a shelf and no true minimum.", "top_above_the_reactants_eV": {"rev-vdW-DF2": 0.41, "r²SCAN+rVV10": 0.41, "optB88-vdW": 0.43, "RPBE": 0.43, "range": "0.02 eV, 5% of their mean size (0.02 eV without RPBE)"}, "top_above_the_free_molecule_eV": {"rev-vdW-DF2": -3.15, "r²SCAN+rVV10": -3.68, "optB88-vdW": -3.02, "RPBE": -0.93, "range": "2.75 eV, 102% of their mean size (0.66 eV without RPBE)", "signs": "agree"}, "reaction_energy_eV": {"rev-vdW-DF2": -0.21, "r²SCAN+rVV10": -0.23, "optB88-vdW": -0.23, "RPBE": -0.46, "range": "0.25 eV, 88% of their mean size (0.02 eV without RPBE)", "signs": "agree"}, "rates": {"about": "By transition-state theory, at kT/h over the highest in free energy of the top and the two sides, with no tunnelling, diffusion or count of equivalent paths. Where two fragments meet, a constant is per site, and is to be multiplied by both coverages. The adsorbate's atoms vibrate harmonically on a rigid slab, with imaginary modes and those under 50 cm⁻¹ raised to that, which understates the entropy of what is loosely bound.", "°C": [200, 300, 400], "forward": {"rev-vdW-DF2_zero_point_change_to_the_top_eV": -0.05, "rev-vdW-DF2_prefactor_over_the_top_at_300_°C_per_s": "7.1e+12", "log10_rate_constant_per_s": {"rev-vdW-DF2": [9.0, 9.7, 10.2], "r²SCAN+rVV10": [9.0, 9.7, 10.2], "optB88-vdW": [8.7, 9.5, 10.0], "RPBE": [8.7, 9.5, 10.0], "range": [0.3, 0.2, 0.2], "range_without_RPBE": [0.3, 0.2, 0.2]}}, "backward": {"rev-vdW-DF2_zero_point_change_to_the_top_eV": -0.07, "rev-vdW-DF2_prefactor_over_the_top_at_300_°C_per_s": "8.5e+11", "log10_rate_constant_per_s": {"rev-vdW-DF2": [6.1, 7.1, 7.8], "r²SCAN+rVV10": [5.8, 6.9, 7.7], "optB88-vdW": [5.6, 6.7, 7.5], "RPBE": [3.1, 4.7, 5.8], "range": [3.0, 2.4, 2.0], "range_without_RPBE": [0.5, 0.4, 0.3]}}, "from_the_gas": {"about": "Of an ideal gas that is trapped at every collision, and then either leaves or takes this step, on 15 sites a nm².", "collisions_per_site_and_s_at_10_Pa": [4600.0, 4100.0, 3800.0], "log10_chance_per_collision": {"rev-vdW-DF2": [0.0, 0.0, 0.0], "r²SCAN+rVV10": [0.0, 0.0, 0.0], "optB88-vdW": [0.0, 0.0, 0.0], "RPBE": [0.0, 0.0, 0.0], "range": [0.0, 0.0, 0.0], "range_without_RPBE": [0.0, 0.0, 0.0]}}}, "in_rev-vdW-DF2": {"apart": {"IrCp(CO)2*": "Ir to 3 Ir; C to 1 Ir (×5)", "Ir(CO)2*": "Ir to 3 Ir", "(Cp)*": "C to 1 Ir (×5)"}, "along_the_path": {"before": {"eV_against_the_top_on_the_structures_mesh": -0.41, "parting_Ir1–C8_Å": 2.14, "bonded": "Ir to 3 Ir; C to 1 Ir (×5)"}, "top": {"eV_against_the_top_on_the_structures_mesh": 0.0, "parting_Ir1–C8_Å": 2.4, "bonded": "Ir to 3 Ir; C to 1 Ir (×6)"}, "after": {"eV_against_the_top_on_the_structures_mesh": -0.13, "parting_Ir1–C8_Å": 2.95, "bonded": "Ir to 3 Ir; C to 1 Ir (×6)"}}, "at_the_top": {"bonds_to_the_slab_Å": {"Ir1–Ir(s)": [2.55, 2.62, 2.78], "C2–Ir(s)": [2.12], "C4–Ir(s)": [2.24], "C6–Ir(s)": [2.18], "C8–Ir(s)": [2.37], "C10–Ir(s)": [2.15], "C14–Ir(s)": [1.99]}, "own_bonds_Å": {"C2–C4": 1.49, "C4–C6": 1.44, "Ir1–C8": 2.4, "C6–C8": 1.49, "C2–C10": 1.5, "C8–C10": 1.47, "Ir1–C12": 1.88, "C12–O13": 1.16, "Ir1–C14": 2.06, "C14–O15": 1.18}, "bader_charge_e": -0.21, "bader_charges_e": {"Ir1": 0.34, "C2": -0.08, "C4": -0.09, "C6": -0.07, "C8": -0.18, "C10": -0.07, "C12": 0.93, "O13": -1.1, "C14": 0.82, "O15": -1.08}, "work_function_eV": {"clean": 5.75, "with_it": 5.2}, "d_band_centre_of_the_bonded_atoms_when_clean_eV": -2.13, "largest_move_of_a_slab_atom_Å": 0.3, "wavenumbers_cm-1": "128i 45 57 74 78 106 143 161 182 221 240 364 396 408 412 430 437 482 497 518 606 689 745 788 827 858 893 915 926 939 949 1006 1035 1177 1224 1240 1305 1322 1798 1984 2753 3018 3063 3066 3094", "structure_Å": "Ir1 0.00 0.00 2.09; C2 3.17 -3.53 2.11; H3 3.98 -3.95 2.72; C4 1.84 -4.20 2.16; H5 1.73 -5.24 2.49; C6 0.80 -3.22 2.28; H7 -0.18 -3.43 2.71; C8 1.44 -1.89 2.45; H9 1.18 -1.30 3.37; C10 2.89 -2.07 2.24; H11 3.62 -1.41 2.72; C12 0.66 1.24 3.34; O13 1.09 2.07 4.02; C14 -1.92 0.75 2.23; O15 -2.64 0.89 3.15; Ir(s) -0.51 -1.44 -0.03; Ir(s) -1.84 0.95 0.24; Ir(s) 0.97 1.02 -0.03; Ir(s) 3.67 -3.77 0.05; Ir(s) 0.88 -3.80 0.18; Ir(s) 2.28 -1.36 0.30"}}, "notes": ["Whatever has over nine atoms other than H is in a wider cell than the rest. Each energy is taken against its own cell's clean slab."], "doubts": ["Some of these results are doubtful; see the notes after them."], "notes_on_the_results": {"doubts": ["IrCp(CO)2* has a ring that lies on the slab, and holds its Ir by only one carbon, so it's well on the way to splitting."]}, "run_times": ["a search for a fragment's poses with the learned potential PET-MAD (165 atoms): 2,507 s on 16 vCPUs (AMD EPYC).", "a search for a step's saddles with the learned potential PET-MAD (165 atoms): 1,929 s on 16 vCPUs (AMD EPYC).", "rev-vdW-DF2 search for a saddle and its ends in our DFT code, with the learned potential PET-MAD choosing the steps, 2 runs (165 atoms): 856 to 4,656 s each on 16 vCPUs (AMD EPYC).", "rev-vdW-DF2 relaxation of a slab in our DFT code (150 atoms): 177 s on 16 vCPUs (AMD EPYC).", "a run of our DFT code that needed more memory, 2 runs (150 to 165 atoms): 260 to 419 s each on 16 vCPUs (AMD EPYC).", "rev-vdW-DF2 single point on a slab in our DFT code, with a search for lower electronic states, 2 runs (150 to 165 atoms): 915 to 962 s each on 32 vCPUs (AMD EPYC, Intel Xeon).", "r²SCAN+rVV10 single point on a slab in our DFT code, with a search for lower electronic states, 2 runs (150 to 165 atoms): 475 to 1,006 s each on 16 vCPUs (AMD EPYC).", "optB88-vdW single point on a slab in our DFT code, with a search for lower electronic states, 2 runs (150 to 165 atoms): 189 to 340 s each on 16 vCPUs (AMD EPYC).", "RPBE single point on a slab in our DFT code, with a search for lower electronic states, 2 runs (150 to 165 atoms): 123 to 306 s each on 16 vCPUs (AMD EPYC).", "rev-vdW-DF2 single point on a slab in our DFT code, with a search for lower electronic states (150 atoms): 111 s on 16 vCPUs (AMD EPYC).", "searches for saddles and their ends with a learned potential, and not DFT (165 atoms): 28 s on one shared H100.", "rev-vdW-DF2 force constants of an adsorbate by finite differences in our DFT code, 3 runs (165 atoms): 2,512 to 3,252 s each on 16 vCPUs (AMD EPYC)."]}